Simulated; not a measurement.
{"formula": "BBr3", "space_group": "P6_3/m", "property": "band gap", "method": {"name": "HSE06, without phonons or spin–orbit coupling, but for the values that name the coupling", "program": "dft", "known_error": "In our tests on crystals of molecules or rare-gas atoms, HSE06's gap was 2 to 4.6 eV narrower than our G₀W₀'s and 3.8 narrower than one measured band gap, though 0.3 above one edge of absorption."}, "notes": ["HSE06's band edges were sought on its k-mesh, at points where the ground state's bands lie at or near their edges, and where its own levels pointed to a narrower gap. So a place that symmetry doesn't fix is usually taken from those bands, and is only rough.", "Coordinates of k are in the reciprocal axes of the conventional cell."], "values": {"band_gap_eV": 4.81, "gap_type": "indirect", "valence_top_at": "K", "conduction_bottom_at": "near k = (0, 0, 0.17)", "least_direct_gap_eV": 5.18, "least_direct_gap_at": "near k = (0, 0, 0.25)", "band_gap_with_spin_orbit_eV": 4.78}, "structure": {"cell": {"a": 6.391, "c": 6.717}, "sites": [["B", "2c", "1/3", "2/3", 0.25], ["Br", "6h", 0.045, 0.3611, 0.25]], "relaxed_in": "r²SCAN+rVV10", "starting_structure": "a measured one from the Crystallography Open Database"}, "ground_state": {"method": "r²SCAN+rVV10", "program": "dft", "energy_above_hull_meV_per_atom": 0, "band_gap_eV": 4.01, "magnetic_order": "none"}, "notes_on_the_results": {"notes": ["The gap with spin–orbit coupling is HSE06's, less the 0.03 eV that the coupling takes from the gap in r²SCAN on this structure."]}, "run_times": {"this_property": ["HSE06 single point with band energies (8 atoms, 3×3×3 k-mesh, bands at 7 k-points): 19 s on 16 vCPUs (Intel Xeon).", "r²SCAN single point, 2 runs (8 atoms): 11 s (4×4×4 k-mesh) and 12 s (6×6×6 k-mesh) on 4 vCPUs (Intel Xeon).", "r²SCAN single point with band energies, 2 runs (8 atoms, 4×4×4 k-mesh): 11 s (bands at 50 k-points) and 20 s (bands at 66 k-points) on 4 vCPUs (Intel Xeon).", "r²SCAN+SOC single point with band energies (8 atoms, 4×4×4 k-mesh, with a search for the band edges over many further k-points): 6 s on 16 vCPUs (Intel Xeon).", "Together these used 10 vCPU-minutes.", "Of these, the runs added for a study of the band edges with spin–orbit coupling (methods run: r²SCAN, r²SCAN+SOC) used 5.2 vCPU-minutes.", "A calculation may also rest on runs that weren't added for it."]}}